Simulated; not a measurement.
{"formula": "Dy(OH)2Cl", "space_group": "P2_1/m", "property": "lattice thermal conductivity", "of": {"temperature_K": 600}, "method": {"name": "the phonons' Boltzmann equation with three-phonon, four-phonon and isotope scattering, and wave-like tunnelling between branches, on forces from r²SCAN+rVV10", "program": "Our DFT code, phono3py 4.13 and FourPhonon 1.3, with our own scripts for the force constants", "known_error": "In our tests near 300 K, some in PBEsol, crystals that were too anharmonic for this method or had imaginary modes came out at 0.3 to 4 times the measured value."}, "notes": ["Wavevectors q are in the reciprocal axes of the conventional cell.", "Our tests of these vibrations against measurement had no crystal with a partly filled 4f shell in the core.", "The remaining notes are on the crystal's structure and ground state.", "Dy is calculated as trivalent, with its 4f electrons held in the core, so their moment and levels are left out. Its PAW file is pslibrary's, regenerated with an added f projector that was set by agreement with VASP.", "The gap in r²SCAN+rVV10 is usually too narrow, but the 4f levels that are left out, above all Pr's and Tb's, can really lie inside a wide gap, and make the real one narrower still."], "caution": "Some of these results are doubtful; see the notes after them.", "structure": {"cell": {"a": 6.092, "b": 3.624, "c": 6.592, "beta": 108.52}, "sites": [["Dy", "2e", 0.2074, 0.25, 0.3814], ["O", "2e", 0.0564, 0.25, 0.6623], ["O", "2e", 0.603, 0.25, 0.4116], ["H", "2e", 0.1633, 0.25, 0.8067], ["H", "2e", 0.6213, 0.25, 0.2711], ["Cl", "2e", 0.7361, 0.25, 0.9328]], "relaxed_in": "r²SCAN+rVV10", "starting_structure": "a measured one from the Crystallography Open Database"}, "values": {"conductivity_W_per_m_K": null}, "ground_state": {"method": "r²SCAN+rVV10", "program": "our DFT code", "energy_above_hull_meV_per_atom": 0, "magnetic_order_without_4f_moments": "none"}, "notes_on_the_results": {"notes": ["The conductivity isn't settled, since the calculation gives its phonons a mean width of 24.7% of their frequencies, counting none as over 100%, which is too wide for the method, whose limit is 8%. That width may be the method's error, since the crystal has stiff bonds, with phonons up to 3725 cm⁻¹, and where such bonds swing, as in a molecular ion, this method can overstate four-phonon scattering. Without four-phonon scattering, whose calculated rates are unsure once they are so high, the mean width would be 3.5%. The fitted force constants give no imaginary phonon.", "The solution itself came to 2.56 W/(m K), as a mean over directions. That and the figures below may be far off, and count as no values. In our tests, crystals that were too anharmonic mostly came out at 0.4 to 0.9 times their measured conductivities, but CuI at 4 times. The force constants were fitted to the forces in 118 randomly displaced supercells, with Born charges found by perturbation theory in our DFT code with r²SCAN.", "By direction, the solution came to 2.24 W/(m K) along a, 3.09 along b and 2.51 along c, and its principal values are 2.00, 2.58 and 3.09. The lowest lies 21° from the normal to b and c.", "The heat capacity is 2.94 MJ/(m³ K). In displacements as large as classical thermal motion's, the cubic forces are 25% of the harmonic ones. The strongest bonds set that figure, which says little of a loosely held atom. Over all the modes, most of which carry little heat, the phonons' widths are on average 24.7% of their frequencies, and would be 3.5% without four-phonon scattering. Four-phonon collisions make 27% of the scattering of those that carry the heat.", "Half of the heat is carried by phonons below 56 cm⁻¹, and nine tenths below 163, in a spectrum that reaches 3725 and whose widest gap runs from 853 to 3692. Half is carried by free paths of over 8.3 nm, in modes that hold 0.94% of the heat capacity. Half is carried by phonons that are faster than 2.4 km/s, and half by those that live longer than 3.2 ps. These medians follow whichever modes still carry the heat, so more scattering can raise them.", "By frequency, in steps of 50 cm⁻¹ from zero, the shares of the heat are 45, 28, 15, 6, 0, 1 and 2%, with 4% above 350. By branch, counted from the lowest at each wavevector, the first 6 carry 19, 24, 29, 4, 5 and 5%, and the other 30 together 14%.", "These are the 8 modes with the largest shares of the heat on this mesh of 637 wavevectors, each with its number of equivalent wavevectors, its frequency, speed and lifetime, and their joint share: branch 3 at q = (0, 1/13, 0), ×2, 38 cm⁻¹, 5.3 km/s, 20 ps, 5.2%; branch 1 at q = (0, 1/13, 1/7), ×4, 23 cm⁻¹, 3.1 km/s, 22 ps, 3.6%; branch 3 at q = (1/7, 0, −1/7), ×2, 41 cm⁻¹, 4.3 km/s, 12 ps, 2.3%; branch 3 at q = (1/7, 0, 0), ×2, 33 cm⁻¹, 4.1 km/s, 12 ps, 2.1%; branch 3 at q = (0, 0, 1/7), ×2, 32 cm⁻¹, 4.0 km/s, 13 ps, 2.0%; branch 3 at q = (1/7, 1/13, 0), ×4, 54 cm⁻¹, 4.7 km/s, 4.9 ps, 1.9%; branch 2 at q = (0, 1/13, 0), ×2, 23 cm⁻¹, 3.2 km/s, 20 ps, 1.9%; branch 3 at q = (1/7, 1/13, −1/7), ×4, 56 cm⁻¹, 4.5 km/s, 5.2 ps, 1.9%. The modes nearest Γ also stand for the longer waves that the mesh misses, so their shares, and those of the lowest frequencies, depend on the mesh. The four-phonon rates are sampled at random, so the lifetime and share of a mode that is scattered mostly that way can be far off.", "It would be 39% higher without four-phonon scattering, the same with one isotope of each element, and 1% lower by relaxation times, which treat every collision as resisting the flow. Tunnelling between modes gives 33% of it, or 0.84 W/(m K), which is left out of the shares of the heat above. Our own correction for the longest sound waves, which phono3py's mesh samples poorly, gives 10% of the conductivity. In grains of 100 nm, whose walls scatter every phonon, it is 2.26 W/(m K), or 88% as much. That includes 0.84 W/(m K) of tunnelling, which was calculated again with the walls' scattering added to the modes' widths. Of the heat in those grains, tunnelling aside, half is carried below 65 cm⁻¹ and nine tenths below 171, and the lowest three branches carry 68%. With tunnelling, the conductivity within such a grain is 1.97 W/(m K) along a, 2.65 along b and 2.27 along c. Tunnelling isn't calculated again for the mean values without four-phonon scattering and with one isotope of each element, but is held at 0.84 W/(m K).", "By the fitted force constants, the lowest optical mode at Γ is 99 cm⁻¹, moving the atoms mostly along a, with 82% of its kinetic energy on Cl and 16% on Dy; and the lowest mode of the waves that double the cell, at q = (0, 0, 1/2), is 26 cm⁻¹, moving the atoms mostly along a, with 82% of its kinetic energy on Dy and 14% on O. Under 40 cm⁻¹ the fit can be off by tens of cm⁻¹, and can hide a weak instability. A mode can be low because its atoms are heavy, so these shares needn't show which atom is held most loosely.", "At 600 K its phonons are strongly damped. Heat then also shifts their frequencies, which is left out, and can change the value by a third or more. The widths and the four-phonon share may be too high, and the conductivity too low, since the crystal has stiff bonds, with phonons up to 3725 cm⁻¹, and where such bonds swing, as in a molecular ion, this method can overstate four-phonon scattering. The 4f levels of Dy, which scatter phonons and hold heat in a real crystal, are left out. Hydrogen's zero-point motion is large, and its effect on the force constants is left out. In our test, r²SCAN gave LiH 1.5 times its measured conductivity, and NaH 3 times a pressed pellet's.", "A separate calculation of its harmonic spectrum, by frozen waves, found no imaginary mode at its own wavevectors."]}, "run_times": {"this_property": ["Drawing of randomly displaced supercells: 2 s on 4 vCPUs (AMD EPYC).", "Our DFT code, r²SCAN+rVV10 single point, 60 runs: from 8 s (36 atoms, 2×2×2 k-mesh) to 20 s (60 atoms, 4 k-points) on 4 vCPUs (AMD EPYC), summing to 14 min.", "Our DFT code, r²SCAN+rVV10 single point, 62 runs: from 6 s (48 atoms, 2×2×2 k-mesh) to 11 s (60 atoms, 2×2×2 k-mesh) on 16 vCPUs (AMD EPYC), summing to 8.8 min.", "Our DFT code, r²SCAN DFPT permittivity and Born charges with their ground state (12 atoms, 72 k-points, 288-point k-mesh for the field's response in a reduced basis, 768-point k-mesh for the sum of the electric susceptibility): 60 s on 16 vCPUs (AMD EPYC).", "phono3py and FourPhonon, phonon Boltzmann transport with three-phonon scattering and randomly sampled four-phonon processes, after a fit of force constants to given forces (12 atoms, 637 three-phonon q-points): 2.6 min on 16 vCPUs (Intel Xeon).", "Together these used 4.2 vCPU-hours."]}}